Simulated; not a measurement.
{"property": "hyperfine couplings of a paramagnetic defect, as ESR and ENDOR would see them", "host": "monoclinic HfO₂", "formula": "HfO2", "defect": "N on a site of O next to Nb on a site of Hf", "symbol": "N_O–Nb_Hf", "charge": 1, "spin_S": "1/2", "lies_on": "site 2 of O's 2 kinds (3 Hf at a mean 2.08 Å in the crystal)", "method": "Every coupling is calculated by DFT, and not measured, in the plane-wave PAW program VASP 6.6.1 (a patched build), with the tensors as in Szász, Hornos, Marsman and Gali (Phys. Rev. B 88, 075202). Each is under its method's name: the screened hybrid HSE06; DD-PBE0, an unscreened hybrid with a share of 1/ε∞ = 0.22 of exact exchange (with ε∞ from r²SCAN in our DFT code); the meta-GGA r²SCAN; or the GGA PBEsol. With less exact exchange a trapped carrier tends to spread further. The cell has 144 sites, on r²SCAN's lattice from our DFT code, with the Γ point alone, a cutoff of 400 eV and the PAW files Hf_sv, N, Nb_sv and O. The starting structure and the spin came from an earlier search over sites, shapes and spins, in r²SCAN and HSE06 in our DFT code. HSE06 relaxed it at that spin, aiming at forces under 0.05 eV/Å. Each method was then made self-consistent at that one structure and spin, from HSE06's orbitals. The contact term includes VASP's perturbative term for the core's polarisation at N, Nb and O, which VASP finds with a GGA's potential in every method. It leaves out the frozen core's polarisation at Hf. No quadrupole coupling is given for Hf, as the field gradient there depends too much on the PAW file or on spin–orbit coupling. The calculation is scalar-relativistic, with no spin–orbit coupling, and so has no g shift and no orbital term. It has no vibrations either. Nuclear spins, moments and abundances are from EasySpin's table, after Stone (IAEA INDC(NDS)-0658 and 0650).", "lab_check": "For transition-metal guests' own nuclei, the method missed its check against 28 measured couplings: HSE06's median error in a coupling's size was 39%, with 8 within 30%. DD-PBE0's was 39%, r²SCAN's 51% and PBEsol's 48%. Even the 16 d³ and d⁵ ions of V to Fe, which have little orbital moment, were all too small in size in HSE06, by 30 to 57%. The 5 d⁷ and d⁸ ions of Co, Ni and Cu, whose orbital term is left out, were all too large, by 15 to 216%. For nuclei other than transition-metal guests' own, the method passed its check against 73 measured couplings of 45 centres: HSE06's median error in a coupling's size was 7%, with 65 within 30%. DD-PBE0's was 7%, r²SCAN's 10% and PBEsol's 19%. HSE06's median error in 16 measured quadrupole couplings' sizes was 8%, and 58 of 71 centres had the point group of their source's model. Signs weren't checked, and many of the measured values were read from abstracts or from others' tables. Another 8 measured centres have no finished calculation.", "known_error": "In tests in HSE06 on a few centres, the largest coupling of the atom with the most spin changed by up to 7% in a cell twice as large (5 centres, in SiC, AlN, Si₃N₄ and HfO₂), by up to 3% with a higher cutoff and finer grids (9 centres), and by under 1% when relaxed further (10). In the first two of those tests, weaker couplings changed by up to 11% and 6%. All of those were at the Γ point. For five more centres in smaller cells of InGaZnO₄, In₂O₃ and ZnO, three of them at a mean-value point, the higher cutoff and finer grids changed none by over 4%. In narrower gaps the spin reaches further, and the errors are larger: for Se⁺ in Si, in PBEsol, 512 sites on a mesh changed the nearest Si's coupling by about 20%, and a weaker one by over a factor of two. Each PAW file was tested on a few small radicals or free ions, against all-electron X2C in PySCF in the same functional, with the coupling's operator by our own code. Each isotope below has VASP's error in a for the worst test with s-like spin, and for the worst with pure p or d spin, whose a comes from polarisation alone, where there was such a test. Those errors are percentages of the all-electron HSE06 value, and a positive one lies on the side away from zero. With p or d spin, much of r²SCAN's and PBEsol's difference from HSE06 in a is this error in the core's treatment, so b and the atoms' spins compare the functionals more fairly. The field gradients weren't tested in that way. Quadrupole couplings of B, Zn, Ga, Ge and In may be somewhat off. Searching 61 defects again, with three times the random moves, found a lower state at 7 of their 183 stable charges (4%).", "definitions": "Couplings are for H = S·A·I, with the state's whole spin S, and include the sign of the isotope's magnetic moment. The isotropic part a is the contact term. The axial part b is half of the dipolar principal value of largest size, so an axial tensor has a + 2b along its axis and a − b across it. At g = 2, 28.0 MHz splits a line by 1 mT. Vzz is the electric field gradient's principal value of largest size, and η is |Vxx − Vyy|/|Vzz|. In the methods other than HSE06, b and Vzz are from the principal values whose axes lie nearest to HSE06's. An atom's spin is the net spin, in electrons, of all the space that is nearer to it than to any other atom, so a vacancy's is shared among its neighbours. The parts by angular momentum are those within its PAW sphere, which misses much of a diffuse orbital and can take in some of a neighbour's. Places are in Å from the defect's middle. They and the axes are in the Cartesian frame of the primitive cell below. A small v is a vacancy.", "notes": ["In the search this charge was never the lowest, at any Fermi level in the gap, so it would be seen only out of equilibrium, as after light or irradiation."], "structure_in_HSE06": {"in_words": "One N lies on a 3-fold site of O, with 1 Nb at 2.01 Å, 2 Hf at 2.17 to 2.23 Å and 7 O at 2.54 to 2.80 Å. One Nb lies on a 7-fold site of Hf, with 6 O at 1.92 to 2.20 Å and 1 N at 2.01 Å. Those two atoms are 2.01 Å apart.", "atoms_as_element_x_y_z_spin": ["N -0.83 -0.55 -0.12 0.83", "Nb 0.83 0.55 0.12 -0.02", "O -0.38 1.89 0.78 0.07", "O 2.33 1.60 -0.84 0.00", "O 1.44 -0.89 1.47 0.00", "O 0.09 1.16 -1.75 0.01", "O 1.90 1.54 1.72 0.00", "Hf -2.15 -2.13 0.57 0.00", "O 1.82 -1.01 -1.08 0.02", "Hf -1.66 0.08 -2.08 -0.01", "O -3.21 -1.05 -1.08 0.01", "O -0.39 -3.15 0.81 0.02", "O -1.40 -1.46 2.46 0.01", "O -0.51 -1.43 -2.76 0.03", "O -2.74 1.60 -0.87 0.01"]}, "spin_on_all_atoms_by_element": {"HSE06": {"Hf": 0.0, "N": 0.83, "Nb": -0.02, "O": 0.19}, "DD-PBE0": {"Hf": 0.0, "N": 0.83, "Nb": -0.02, "O": 0.2}, "r²SCAN": {"Hf": -0.01, "N": 0.81, "Nb": -0.02, "O": 0.22}, "PBEsol": {"Hf": 0.0, "N": 0.72, "Nb": -0.02, "O": 0.29}}, "isotopes": {"¹⁴N": {"I": "1", "γ/2π_MHz/T": 3.078, "Q_barn": 0.02044, "natural_abundance_percent": 99.632, "tests_on_radicals": {"with s-like spin": {"all_electron_a_in_HSE06_MHz": 127, "VASP's_error_percent": {"HSE06": 2, "r²SCAN": 13, "PBEsol": 5}}, "with pure p spin": {"all_electron_a_in_HSE06_MHz": 26.2, "VASP's_error_percent": {"HSE06": 6, "r²SCAN": 67, "PBEsol": 22}}, "VASP's_error_in_b_in_HSE06_percent": 3}}, "⁹³Nb": {"I": "9/2", "γ/2π_MHz/T": 10.452, "Q_barn": -0.32, "natural_abundance_percent": 100.0, "tests_on_radicals": {"with pure d spin": {"all_electron_a_in_HSE06_MHz": -672, "VASP's_error_percent": {"HSE06": -18, "r²SCAN": -32, "PBEsol": -20}}}}, "¹⁷O": {"I": "5/2", "γ/2π_MHz/T": -5.774, "Q_barn": -0.0256, "natural_abundance_percent": 0.038, "tests_on_radicals": {"with s-like spin": {"all_electron_a_in_HSE06_MHz": -275, "VASP's_error_percent": {"HSE06": 3, "r²SCAN": 15, "PBEsol": 6}}, "with pure p spin": {"all_electron_a_in_HSE06_MHz": -58.8, "VASP's_error_percent": {"HSE06": 5, "r²SCAN": 69, "PBEsol": 19}}, "VASP's_error_in_b_in_HSE06_percent": 2}}, "¹⁷⁷Hf": {"I": "7/2", "γ/2π_MHz/T": 1.728, "Q_barn": 3.37, "natural_abundance_percent": 18.6, "tests_on_radicals": {"with pure d spin": "none", "with s-like spin": {"all_electron_a_in_HSE06_MHz": 511, "VASP's_error_percent": {"HSE06": 10, "r²SCAN": 10, "PBEsol": 12}}, "VASP's_error_in_b_in_HSE06_percent": -7}}}, "about_the_shells": "No symmetry was imposed on the runs. The approximate point group has those of the crystal's operations that keep the nearby atoms within 0.07 Å (0.2 Å in a flexible network, if its bonds match), and the main spins and their couplings within 15%, in HSE06 or on a mesh if one was run. Spins and tensors are averaged over it, since the supercell and its k-point often have less symmetry than the defect. Where they split like nuclei by more than that, the group found is too low. A shell is the nuclei of one element that lie about as far from the defect's middle and whose principal values match within about 5% of the largest, by symmetry or by chance. Its values are their mean, and its place, neighbours and axis are those of one of them. Only the defect's own atoms, those with the most spin and the most strongly coupled are given, and none that lies nearly as close to the defect's image in the next cell. The values are for one frozen structure, whose spin can be gathered on fewer atoms than ESR finds. A real centre that hops or tunnels between like distortions shows their average, and one on another of the host's sites may differ.", "approximate_point_group": "C1", "shells": [{"nucleus": "¹⁴N", "count": 1, "role": "the defect's own and the one with the most spin in HSE06", "place_Å": "-0.83 -0.55 -0.12", "neighbours": "1 Nb at 2.01 Å and 2 Hf at 2.17 to 2.23 Å", "spin_on_each_atom": {"HSE06": 0.834, "DD-PBE0": 0.827, "r²SCAN": 0.808, "PBEsol": 0.725}, "spin_in_its_sphere_in_HSE06": {"s": 0.017, "p": 0.516}, "isotropic_a_MHz": {"HSE06": 19.0, "DD-PBE0": 18.1, "r²SCAN": 42.6, "PBEsol": 14.1}, "core's_part_of_a_in_HSE06_MHz": -37.1, "axial_b_MHz": {"HSE06": 36.1, "DD-PBE0": 36.0, "r²SCAN": 35.8, "PBEsol": 31.3}, "principal_values_in_HSE06_MHz": [91.3, -17.3, -17.0], "axis_of_b_in_HSE06": "-0.54 0.72 0.44", "quadrupole_coupling_eQVzz/h_MHz": {"HSE06": 6.09, "DD-PBE0": 6.09, "r²SCAN": 5.96, "PBEsol": 5.61}, "η_in_HSE06": 0.2}, {"nucleus": "⁹³Nb", "count": 1, "role": "the defect's own", "place_Å": "0.83 0.55 0.12", "from_the_nearest_atom_with_the_most_spin_Å": 2.01, "neighbours": "6 O at 1.92 to 2.20 Å and 1 N at 2.01 Å", "spin_on_each_atom": {"HSE06": -0.022, "DD-PBE0": -0.021, "r²SCAN": -0.023, "PBEsol": -0.016}, "spin_in_its_sphere_in_HSE06": {"s": -0.002, "p": -0.001, "d": -0.027}, "isotropic_a_MHz": {"HSE06": -47.6, "DD-PBE0": -46.8, "r²SCAN": -51.6, "PBEsol": -40.3}, "core's_part_of_a_in_HSE06_MHz": 1.43, "axial_b_MHz": {"HSE06": -2.97, "DD-PBE0": -2.91, "r²SCAN": -2.73, "PBEsol": -2.29}, "principal_values_in_HSE06_MHz": [-53.5, -47.0, -42.2], "quadrupole_coupling_eQVzz/h_MHz": {"HSE06": 52.7, "DD-PBE0": 52.9, "r²SCAN": 51.1, "PBEsol": 54.3}, "η_in_HSE06": 0.9}, {"nucleus": "¹⁷O", "count": 1, "place_Å": "-0.38 1.89 0.78", "from_the_nearest_atom_with_the_most_spin_Å": 2.65, "neighbours": "1 Nb at 1.92 Å and 2 Hf at 2.15 to 2.23 Å", "spin_on_each_atom": {"HSE06": 0.068, "DD-PBE0": 0.07, "r²SCAN": 0.073, "PBEsol": 0.085}, "spin_in_its_sphere_in_HSE06": {"s": 0.002, "p": 0.059}, "isotropic_a_MHz": {"HSE06": -15.6, "DD-PBE0": -15.0, "r²SCAN": -18.7, "PBEsol": -11.4}, "core's_part_of_a_in_HSE06_MHz": 9.83, "axial_b_MHz": {"HSE06": -11.6, "DD-PBE0": -11.8, "r²SCAN": -12.2, "PBEsol": -13.4}, "principal_values_in_HSE06_MHz": [-38.8, -4.37, -3.54], "axis_of_b_in_HSE06": "0.52 0.85 0.01", "quadrupole_coupling_eQVzz/h_MHz": {"HSE06": -1.45, "DD-PBE0": -1.43, "r²SCAN": -1.37, "PBEsol": -1.33}, "η_in_HSE06": 0.86}, {"nucleus": "¹⁷⁷Hf", "count": 1, "place_Å": "-2.15 -2.13 0.57", "from_the_nearest_atom_with_the_most_spin_Å": 2.17, "neighbours": "6 O at 2.04 to 2.24 Å and 1 N at 2.17 Å", "spin_on_each_atom": {"HSE06": 0.002, "DD-PBE0": 0.002, "r²SCAN": 0.0, "PBEsol": 0.003}, "spin_in_its_sphere_in_HSE06": {"d": -0.002}, "isotropic_a_MHz": {"HSE06": -18.0, "DD-PBE0": -17.6, "r²SCAN": -20.4, "PBEsol": -14.6}, "axial_b_MHz": {"HSE06": 1.11, "DD-PBE0": 1.11, "r²SCAN": 1.07, "PBEsol": 0.91}, "principal_values_in_HSE06_MHz": [-19.8, -18.4, -15.8], "axis_of_b_in_HSE06": "-0.48 0.49 0.73"}, {"nucleus": "¹⁷O", "count": 1, "place_Å": "-0.51 -1.43 -2.76", "from_the_nearest_atom_with_the_most_spin_Å": 2.8, "neighbours": "3 Hf at 2.02 to 2.16 Å", "spin_on_each_atom": {"HSE06": 0.028, "DD-PBE0": 0.028, "r²SCAN": 0.032, "PBEsol": 0.04}, "spin_in_its_sphere_in_HSE06": {"s": 0.001, "p": 0.024}, "isotropic_a_MHz": {"HSE06": -9.28, "DD-PBE0": -9.07, "r²SCAN": -11.0, "PBEsol": -7.74}, "core's_part_of_a_in_HSE06_MHz": 3.83, "axial_b_MHz": {"HSE06": -4.78, "DD-PBE0": -4.89, "r²SCAN": -5.51, "PBEsol": -6.41}, "principal_values_in_HSE06_MHz": [-18.8, -4.64, -4.35], "axis_of_b_in_HSE06": "-0.14 -0.07 0.99", "quadrupole_coupling_eQVzz/h_MHz": {"HSE06": 0.92, "DD-PBE0": 0.89, "r²SCAN": 0.8, "PBEsol": 0.8}, "η_in_HSE06": 0.87}, {"nucleus": "¹⁷⁷Hf", "count": 1, "place_Å": "-1.66 0.08 -2.08", "from_the_nearest_atom_with_the_most_spin_Å": 2.23, "neighbours": "6 O at 2.02 to 2.25 Å and 1 N at 2.23 Å", "spin_on_each_atom": {"HSE06": -0.006, "DD-PBE0": -0.006, "r²SCAN": -0.007, "PBEsol": -0.005}, "spin_in_its_sphere_in_HSE06": {"p": -0.001, "d": -0.008}, "isotropic_a_MHz": {"HSE06": -15.4, "DD-PBE0": -15.1, "r²SCAN": -16.9, "PBEsol": -13.1}, "axial_b_MHz": {"HSE06": -0.57, "DD-PBE0": -0.56, "r²SCAN": -0.62, "PBEsol": -0.39}, "principal_values_in_HSE06_MHz": [-16.5, -15.0, -14.7], "axis_of_b_in_HSE06": "0.38 -0.56 0.74"}, {"nucleus": "¹⁷O", "count": 1, "place_Å": "1.82 -1.01 -1.08", "from_the_nearest_atom_with_the_most_spin_Å": 2.85, "neighbours": "3 Hf at 2.17 to 2.27 Å and 1 Nb at 2.20 Å", "spin_on_each_atom": {"HSE06": 0.022, "DD-PBE0": 0.023, "r²SCAN": 0.024, "PBEsol": 0.027}, "spin_in_its_sphere_in_HSE06": {"s": 0.001, "p": 0.018}, "isotropic_a_MHz": {"HSE06": -7.88, "DD-PBE0": -7.67, "r²SCAN": -8.71, "PBEsol": -5.64}, "core's_part_of_a_in_HSE06_MHz": 2.89, "axial_b_MHz": {"HSE06": -3.87, "DD-PBE0": -3.92, "r²SCAN": -4.25, "PBEsol": -4.39}, "principal_values_in_HSE06_MHz": [-15.6, -4.09, -3.92], "axis_of_b_in_HSE06": "0.97 -0.02 -0.25", "quadrupole_coupling_eQVzz/h_MHz": {"HSE06": -1.7, "DD-PBE0": -1.69, "r²SCAN": -1.65, "PBEsol": -1.63}, "η_in_HSE06": 0.55}, {"nucleus": "¹⁷O", "count": 1, "place_Å": "-0.39 -3.15 0.81", "from_the_nearest_atom_with_the_most_spin_Å": 2.79, "neighbours": "3 Hf at 2.04 to 2.13 Å", "spin_on_each_atom": {"HSE06": 0.023, "DD-PBE0": 0.024, "r²SCAN": 0.028, "PBEsol": 0.037}, "spin_in_its_sphere_in_HSE06": {"s": 0.001, "p": 0.02}, "isotropic_a_MHz": {"HSE06": -6.21, "DD-PBE0": -6.06, "r²SCAN": -7.87, "PBEsol": -5.03}, "core's_part_of_a_in_HSE06_MHz": 3.22, "axial_b_MHz": {"HSE06": -4.08, "DD-PBE0": -4.21, "r²SCAN": -4.86, "PBEsol": -5.82}, "principal_values_in_HSE06_MHz": [-14.4, -2.21, -2.04], "axis_of_b_in_HSE06": "0.20 0.82 -0.53", "quadrupole_coupling_eQVzz/h_MHz": {"HSE06": 0.62, "DD-PBE0": 0.61, "r²SCAN": 0.62, "PBEsol": 0.69}, "η_in_HSE06": 0.92}], "agreement_between_methods": {"about": "Each is against HSE06. The overlap is 1 − Σ|s − s′|/Σ(|s| + |s′|) over all atoms, and is 1 where their spins are the same. The counts and the mean are over the shells above that have a principal value of 5 MHz or more in HSE06, and the mean is of the changes' sizes, in the principal value whose axis lies nearest to that of HSE06's largest. DD-PBE0 has nearly HSE06's share of exact exchange in this host, so their agreement is little test.", "DD-PBE0": {"overlap_of_the_atoms'_spins": 0.99, "shells_with_the_same_sign_of_a": "8 of 8", "same_strongest_shell": true, "mean_change_in_the_largest_principal_value_percent": 1}, "r²SCAN": {"overlap_of_the_atoms'_spins": 0.97, "shells_with_the_same_sign_of_a": "8 of 8", "same_strongest_shell": true, "mean_change_in_the_largest_principal_value_percent": 14}, "PBEsol": {"overlap_of_the_atoms'_spins": 0.9, "shells_with_the_same_sign_of_a": "8 of 8", "same_strongest_shell": true, "mean_change_in_the_largest_principal_value_percent": 13}}, "host_crystal": {"space_group": "P2_1/c", "primitive_cell_Å": ["5.1136 0.0000 -0.0068", "0.0000 5.1816 0.0000", "-0.8647 0.0000 5.2237"], "supercell_matrix": [[-1, 2, -1], [1, 2, 1], [2, -1, -1]], "nearest_image_Å": 12.4}, "run_times": ["a rough start in PBEsol or PBEsol+U, an HSE06 relaxation, and the couplings in HSE06 and then in the three other methods, in VASP (144 atoms): 8,740 s on 16 vCPUs (AMD EPYC)."]}